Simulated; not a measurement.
{"formula": "RbSb", "space_group": "P2_12_12_1", "property": "the gap in a hybrid that is tuned to an exact condition in this crystal", "method": {"name": "an optimally tuned hybrid, starting from the crystal as relaxed in r²SCAN+rVV10", "program": "Our DFT code; Quantum ESPRESSO 7.5 and the patched development version 8.0dev_s227 for the tuning; Wannier90 4.0.3", "run_in": "an optimally tuned hybrid with spin–orbit coupling", "in_general": "It is a PBE-based variant of Wing et al.'s hybrid (arXiv:2012.03278). Exact exchange has a share 1/ε∞ at long range. At short range it is tuned until removing an electron from a valence Wannier function costs its level's depth. Elements beyond Ni bring spin–orbit coupling. On 16 simple solids' measured cells, ours missed measured gaps by 0.13 eV on average, 0.4 at worst, allowing for omitted zero-point motion. Quantum ESPRESSO gives the energies, Wannier90 the function, pydefect the images' term and our DFT code the bands. Our own scripts find the share and the function's level and spread, and take spin–orbit coupling and off-mesh edges from a simpler hybrid.", "caveats": ["With r²SCAN's permittivity in place of a hybrid's, this version's gaps lay 0.1 eV under the published method's on average in 16 solids, and 0.3 eV under at most."]}, "notes": ["The crystal as relaxed in r²SCAN+rVV10 was calculated, with no atom moved, in a hybrid based on PBE whose share of exact exchange changes smoothly with the distance between electrons, from one value to another, and is half-way at 1.3 Å. That distance, set by a range parameter of 0.2 per bohr, is held fixed. Quantum ESPRESSO and Wannier90 tuned the share, and our DFT code gave the bands.", "The share at short range was tuned on a Wannier function of the topmost isolated valence bands (1 per formula unit), the one whose mean level was highest in a first trial. Its centre is at Sb, and its spread is 7.80 Å²."], "caution": "Some of these results are doubtful; see the notes after them.", "structure": {"cell": {"a": 7.188, "b": 7.288, "c": 12.781}, "sites": [["Rb", "4a", 0.0909, 0.101, 0.4177], ["Rb", "4a", 0.1756, 0.3388, 0.7844], ["Sb", "4a", 0.0891, 0.554, 0.533], ["Sb", "4a", 0.177, 0.1694, 0.1214]], "relaxed_in": "r²SCAN+rVV10", "starting_structure": "a measured one from the Crystallography Open Database"}, "values": {"band_gap_by_the_optimally_tuned_hybrid_in_eV": 1.35, "excess_of_the_least_direct_gap_over_the_band_gap_by_the_optimally_tuned_hybrid_in_eV": 0, "tuned_share_of_exact_exchange_at_short_range_in_%": 26.8, "spread_of_the_Wannier_function_that_it's_tuned_on_in_Å²": 7.8}, "notes_on_the_results": {"notes": ["At long range the share is 14.4%, the inverse of the electronic permittivity, which by perturbation theory in r²SCAN is 6.96, the mean of the principal values 5.61, 5.62 and 9.65. One share is a rough description of screening that differs so much by direction.", "In exact theory, taking an electron out of the highest filled level costs just that level's depth. A solid's bands are too spread out to show whether a hybrid obeys this, so it is asked of the function. In a cell of 32 atoms, with 0.26 eV added for the hole's periodic images, taking the electron out cost 0.01 eV more than the depth at a share of 26%, and 0.02 eV less than the depth at a share of 30%. A straight line through those gives the tuned share, 26.8%. An error of a tenth in the images' term would move that by 3.5 points.", "Band gap in the tuned hybrid, with spin–orbit coupling: 1.35 eV, direct, at a point near k = (0, 0.04, 0). Without the coupling the band gap is 1.40 eV. The change that the coupling makes was found on a coarser k-mesh. Here k is in the reciprocal axes of the conventional cell."]}, "run_times": {"this_calculation": ["Our DFT code, r²SCAN DFPT permittivity and Born charges with their ground state (16 atoms, 36 k-points, 144-point k-mesh for the density and further k-points of its own for the field's response): 2.5 min on 16 vCPUs (AMD EPYC).", "pydefect, image-charge correction: 2 s on 4 vCPUs (AMD EPYC).", "Our DFT code, PBE-based global hybrid single point (16 atoms, 24 k-points): 97 s on 32 vCPUs (AMD EPYC).", "Our DFT code, PBE-based global hybrid single point (16 atoms, 8 k-points): 91 s on 16 vCPUs (AMD EPYC).", "Our DFT code, PBE-based global hybrid single point with band energies (16 atoms, 24 k-points, bands at 2 k-points): 1.9 min on 32 vCPUs (AMD EPYC).", "Our DFT code, PBE-based global hybrid single point with band energies (16 atoms, 8 k-points, bands at 2 k-points): 2.2 min on 16 vCPUs (AMD EPYC).", "Our DFT code, range-separated hybrid single point (16 atoms, 24 k-points): 84 s on 32 vCPUs (AMD EPYC).", "Our DFT code, range-separated hybrid single point (16 atoms, 8 k-points): 3.1 min on 16 vCPUs (AMD EPYC).", "Our DFT code, r²SCAN+SOC single point with band energies (16 atoms, 18 k-points, with a search for the band edges over many further k-points): 38 s on 16 vCPUs (AMD EPYC).", "Our DFT code, PBE-based global hybrid+SOC single point with band energies (16 atoms, 8 k-points, bands at 2 k-points): 17 min on 32 vCPUs (AMD EPYC)."]}}